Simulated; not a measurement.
{"formula": "CsRb5Bi2", "space_group": "P3m1", "property": "effective masses", "method": {"name": "r²SCAN+rVV10 without spin–orbit coupling or phonons, as the bare bands' conductivity masses, averaged over each edge's carriers at 300 K", "program": "The DFT code and BoltzTraP2 26.3.1", "known_error": "In our tests on two lead chalcogenides, of whose gaps spin–orbit coupling takes much, masses without it were about four times the measured ones or more."}, "notes": ["A carrier's mass is the harmonic mean over directions.", "The distance to the next band is the least at one k-point, among the states within 0.1 eV of the edge.", "The remaining notes are on the crystal's structure and ground state.", "Without spin–orbit coupling, the gap in r²SCAN+rVV10 of a compound of Pb, Bi or Po can be far wider than the real one, as it is in PbTe and Bi₂Te₃.", "With spin–orbit coupling a gap in r²SCAN+rVV10 is usually too narrow, so it needn't be nearer the real one than the gap without."], "caution": "Some of these results are doubtful; see the notes after them.", "structure": {"cell": {"a": 6.426, "c": 11.464}, "sites": [["Cs", "1a", 0, 0, 0], ["Rb", "1a", 0, 0, 0.3317], ["Rb", "1b", "1/3", "2/3", 0.4962], ["Rb", "1b", "1/3", "2/3", 0.8303], ["Rb", "1c", "2/3", "1/3", 0.1688], ["Rb", "1c", "2/3", "1/3", 0.6545], ["Bi", "1a", 0, 0, 0.6601], ["Bi", "1b", "1/3", "2/3", 0.1675]], "relaxed_in": "r²SCAN+rVV10", "starting_structure": "a calculated one from the Open Quantum Materials Database"}, "values": {"electron_mass_mₑ": 0.13, "electron_masses_by_direction_mₑ": {"in the ab plane": 0.15, "along c": 0.1}, "electron_density_of_states_mass_mₑ": 0.12, "effective_density_of_conduction_states_at_300_K_per_cm3": 1e+18, "conduction_bottom_at": "Γ", "distance_to_the_next_conduction_band_eV": 2.01, "hole_mass_mₑ": 2.7, "hole_masses_by_direction_mₑ": {"in the ab plane": 2.4, "along c": 3.2}, "hole_density_of_states_mass_mₑ": 6.0, "effective_density_of_valence_states_at_300_K_per_cm3": 3.7e+20, "valence_top_at": "M", "distance_to_the_next_valence_band_eV": 0.05}, "ground_state": {"method": "r²SCAN+rVV10", "program": "dft", "energy_above_hull_meV_per_atom": 19, "magnetic_order": "none"}, "notes_on_the_results": {"notes": ["Spin–orbit coupling, which is left out, takes much of HSE06's gap, so the real masses may be far from these, and even several times lighter.", "With spin–orbit coupling HSE06 leaves little or no gap, so the real crystal may be a semimetal without these band edges.", "The remaining notes are on the crystal's structure and ground state.", "Spin–orbit coupling takes the ground state's density of states at the Fermi level from 0.00 to 0.77 per eV per atom."]}, "run_times": {"this_property": ["r²SCAN+rVV10 single point with band energies (8 atoms, 75 k-points, bands at 28 k-points): 23 s on 4 vCPUs (Intel Xeon).", "r²SCAN+rVV10 single point with band energies, 5 runs (8 atoms, 75 k-points): from 4 s (bands at 38 k-points) to 78 s (bands at 320 k-points) on 16 vCPUs, summing to 2.0 min.", "BoltzTraP2, band interpolation and Boltzmann transport (8 atoms, 6 bands, 368 irreducible k-points): 12 s on 4 vCPUs (AMD EPYC).", "Together these used 34 vCPU-minutes."]}}